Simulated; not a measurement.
{"formula": "NiMn2V3(PO4)6", "space_group": "R3", "property": "refractive index and optical absorption", "method": {"name": "r²SCAN+U by independent particles, moved to HSE06's gap, without excitons, local fields, phonons or spin–orbit coupling", "program": "dft", "known_error": "We have no test on magnets, and in our tests on 54 other crystals with direct gaps over 1.2 eV, it missed the refractive index measured below the gap by 3% on average."}, "notes": ["HSE06 can hold up moments and open a false gap in a compound that is really a metal, as many with one d electron or a mixed valence are.", "The onsets share the error of HSE06's gap. In our tests on 44 magnetic insulators of 3d metals, HSE06 missed the measured gap, mostly an edge of absorption, by 0.7 eV on average, and was usually too wide.", "Coordinates of k are in the reciprocal axes of the conventional cell.", "The remaining notes are on the crystal's structure and ground state.", "In our tests on oxides, the gap in r²SCAN with a U missed measured ones by 0.5 eV on average, and was about as often too wide as too narrow.", "r²SCAN+U can choose the wrong magnetic order, or give one to a crystal that really has none."], "caution": "Some of these results are doubtful; see the notes after them.", "structure": {"cell": {"a": 8.523, "c": 20.714}, "sites": [["Ni", "3a", 0, 0, 0.0017], ["Mn", "3a", 0, 0, 0.1404], ["Mn", "3a", 0, 0, 0.6419], ["V", "3a", 0, 0, 0.2862], ["V", "3a", 0, 0, 0.4979], ["V", "3a", 0, 0, 0.7888], ["P", "9b", 0.0005, 0.2924, 0.8948], ["P", "9b", 0.0034, 0.7113, 0.3934], ["O", "9b", 0.0057, 0.8121, 0.3314], ["O", "9b", 0.0042, 0.1918, 0.8328], ["O", "9b", 0.0229, 0.8257, 0.4531], ["O", "9b", 0.0044, 0.1766, 0.5601], ["O", "9b", 0.0321, 0.8347, 0.0688], ["O", "9b", 0.1388, 0.4573, 0.6224], ["O", "9b", 0.1749, 0.4813, 0.889], ["O", "9b", 0.1722, 0.6884, 0.3887]], "relaxed_in": "r²SCAN+U (U = 2.4 eV on Ni, 1.7 eV on Mn and 1 eV on V)", "starting_structure": "a calculated one from the Materials Project"}, "values": {"refractive_index_at_long_wavelengths": 1.91, "electronic_permittivity": 3.65, "refractive_index_at_589_nm": 2.03, "refractive_index_at_589_nm_by_polarisation": {"across c": 2.01, "along c": 2.07}, "birefringence_at_long_wavelengths": 0.04, "birefringence_at_589_nm": 0.059, "abbe_number": null, "onset_of_direct_absorption_at_1_per_μm_eV": 2.5, "onset_above_band_gap_eV": 0.01, "onset_of_direct_absorption_at_10_per_μm_eV": 2.74, "direct_absorption_at_589_nm_per_μm": 0, "efficiency_of_an_ideal_solar_cell_0.5_μm_thick_by_direct_absorption_percent": 10.4}, "ground_state": {"method": "r²SCAN+U", "program": "dft", "energy_above_hull_meV_per_atom": 22, "magnetic_order": "ferrimagnetic"}, "notes_on_the_results": {"notes": ["Every transition is moved up by 1.29 eV, which makes the least direct gap 2.50 eV, as in HSE06. That is also its band gap, to within 0.02 eV.", "The transition across r²SCAN+U's least direct gap, at a point near k = (0, 0, 0.39), is weak: its Kane energy 2|p|²/m is 0.01 eV, as a mean over polarisations (0.02 across c and 0.00 along c). That is summed over the 2 transitions within about 0.03 eV of the lowest. No transition at that point up to 3.0 eV higher has a mean Kane energy of 1 eV.", "Some polarisation reaches 1 per μm at 2.50 eV, and at 2.66 eV all of them do, a spread of 0.16 eV. By axis, it is first reached at 2.50 eV across c and 2.66 eV along c. In between, the strongest absorption falls back to 0.15 per μm, at 2.62 eV.", "Up to 9 eV, the mean ε₂, smoothed, has 6 peaks, of which the lowest in energy and the most prominent are 1.1 at 2.8 eV, 2.3 at 4.0 eV, 2.0 at 5.1 eV and 1.9 at 6.0 eV.", "The mean index rises by 0.1468 from 656 to 486 nm, for an Abbe number of 7.0, which doesn't count, since the crystal absorbs at or near those wavelengths.", "Sunlight (AM1.5G) offers 6.4 mA/cm² above the band gap of 2.49 eV, of which a film 500 nm thick on a mirror, with no reflection at its front, absorbs 5.2. With only the radiative loss of a perfect absorber with that gap, a film's efficiency would be 10.4%. That is as uncertain as the absorption near the edge.", "The shift exceeds the gap that it corrects, so the strength of the absorption near the edge is uncertain. Where that absorption is strong, the index is uncertain too, even at long wavelengths. In a magnet one shift for all transitions is crude, and those within an ion's own shell, which colour many such crystals, are missing."]}, "run_times": {"this_property": ["HSE06 single point with band energies (36 atoms, 16 k-points, bands at 5 k-points, spin-polarised): 2.1 min on 16 vCPUs (AMD EPYC).", "r²SCAN+U single point with independent-particle optics, 2 runs (36 atoms, 128 k-points, spin-polarised): 2.4 min (1 k-point for the optics, 75 empty bands) and 40 min (128 empty bands) on 16 vCPUs (AMD EPYC).", "Together these used 12 vCPU-hours."]}}